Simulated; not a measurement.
{"formula": "Ca4Mg3Au", "space_group": "P4/mmm", "property": "plasma frequency and Fermi velocity", "method": {"name": "r²SCAN", "program": "The DFT code and BoltzTraP2 26.3.1", "known_error": "In our tests on 28 metals, its plasma frequencies missed the measured ones by 13% in the median and were mostly too high, most of all in the magnets Fe and FeSn, at 1.7 and 2.6 times the measured."}, "notes": ["BoltzTraP2 interpolated the bands from 255 irreducible k-points. The sums over the Fermi surface are at 300 K, without spin–orbit coupling. The plasma frequency is Drude's, unscreened. All electrons are taken to have one mean free path λ, which isn't calculated. Correlations that make electrons heavier are left out."], "values": {"plasma_frequency_eV": 4.97, "rms_fermi_velocity_1e5_m_per_s": 6.1, "resistivity_times_mean_free_path_1e-16_ohm_m2": 13.7, "lowest_plasma_frequency_eV": 4.79, "highest_plasma_frequency_eV": 5.05, "resistivity_times_mean_free_path_along_best_axis_1e-16_ohm_m2": 13.0, "resistivity_times_mean_free_path_along_worst_axis_1e-16_ohm_m2": 15.2}, "structure": {"cell": {"a": 3.74, "c": 16.612}, "sites": [["Ca", "2g", 0, 0, 0.1316], ["Ca", "2g", 0, 0, 0.3979], ["Mg", "1c", 0.5, 0.5, 0], ["Mg", "2h", 0.5, 0.5, 0.2624], ["Au", "1d", 0.5, 0.5, 0.5]], "relaxed_in": "r²SCAN", "starting_structure": "a calculated one from the Alexandria database"}, "ground_state": {"method": "r²SCAN", "program": "dft", "energy_above_hull_meV_per_atom": 67, "magnetic_order": "none"}, "notes_on_the_results": {"notes": ["The plasma frequency is 5.05 eV in the ab plane and 4.79 along c, with a root mean square of 4.97. On their own k-mesh, these sums have 0.74 states per eV and atom at the Fermi level.", "The resistivity times λ is 13.0 × 10⁻¹⁶ Ω m² in the ab plane and 15.2 along c, with a harmonic mean of 13.7."]}, "run_times": {"this_property": ["r²SCAN single point with band energies (8 atoms, 256 k-points, bands at 45 k-points): 17 s on 4 vCPUs (AMD EPYC).", "r²SCAN single point with band energies, 4 runs (8 atoms, 256 k-points): from 7 s (bands at 108 k-points) to 17 s (bands at 320 k-points) on 16 vCPUs (AMD EPYC), summing to 47 s.", "BoltzTraP2, band interpolation and Boltzmann transport, 3 runs (8 atoms, 9 bands): from 9 s (45 irreducible k-points) to 10 s (255 irreducible k-points) on 4 vCPUs (AMD EPYC), summing to 28 s.", "Together these used 16 vCPU-minutes."]}}